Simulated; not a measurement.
{"series": "Core levels of the products of the adsorption of the dimethylaminosilanes on bare Mo(110)", "what_changes": "the number of amino groups", "about": "These values are gathered from the members' own records, and the series may have further members that aren't given here. A pair of members is compared in the methods that have both. The methods disagree on it if two put it in opposite orders, each by more than any stated margin, and it's otherwise too close to tell if one is within that margin. Signs are counted likewise. A percentage is null where the mean size is within the margin. Agreement between methods doesn't show that they're right.", "quantities": [{"quantity": "Si 2p3/2 binding energy from the Fermi level, in eV", "methods_and_checks": ["Plane-wave PAW DFT in VASP 6.6.1, as the difference of total energies with and without a core hole, corrected on a surface for the hole's periodic images. Each functional takes the same structure, which r²SCAN+rVV10 in our DFT code relaxed, mostly from a learned potential's proposal. Each element's binding energies are tied to one measured line, so the functionals' agreement on their size shows little, and it's their changes between members that test them. The runs have a frozen core, and on our test molecules r²SCAN's 2p shifts of Al, Si, P and S were on average 6 to 7% larger than all-electron PySCF's, by up to 0.6 eV, and some metals' were off by as large a share or more. A small shift whose initial- and final-state parts nearly cancel can be off by a larger one. A member with unlike atoms of an element gives the sort that its note names. Unless the quantity names an element, that atom can be of another element from one member to the next, as the one that binds comes first. Outside metals each face has its own zero, its vacuum level, so a change of binding energy between faces includes that of their potentials, and spectra wouldn't show it as it stands. Members can differ in their site and coverage, and their own records have the known errors."], "members": [{"member": "SiH4", "note": "2p3/2 of Si in SiH, bonded to H, and to 4 Mo of the surface; its sort is unchecked against measurements", "r²SCAN": 98.9, "RPBE": 98.99, "PBEsol": 99.1}, {"member": "SiH3(NMe2)", "note": "2p3/2 of Si in C2H6NSi, bonded to N, and to 3 Mo of the surface; its sort is unchecked against measurements", "r²SCAN": 99.08, "RPBE": 99.16, "PBEsol": 99.27}], "agreement": {"margin": 0.1, "all methods": {"on_each_member's_sign": {"agree": 2, "disagree": 0}, "on_each_pair's_order": {"agree": 1, "disagree": 0}}, "RPBE against r²SCAN": {"on_each_member's_sign": {"agree": 2, "disagree": 0}, "on_each_pair's_order": {"agree": 1, "disagree": 0}, "mean_difference": 0.085, "mean_absolute_difference_as_percent_of_the_mean_size": 0.1, "mean_absolute_difference_in_changes_between_members_as_percent_of_their_mean_size": 5.6}, "PBEsol against r²SCAN": {"on_each_member's_sign": {"agree": 2, "disagree": 0}, "on_each_pair's_order": {"agree": 1, "disagree": 0}, "mean_difference": 0.195, "mean_absolute_difference_as_percent_of_the_mean_size": 0.2, "mean_absolute_difference_in_changes_between_members_as_percent_of_their_mean_size": 5.6}}}, {"quantity": "shift of the named atom's line from the free molecule's, in eV", "methods_and_checks": ["Plane-wave PAW DFT in VASP 6.6.1, as the difference of total energies with and without a core hole, corrected on a surface for the hole's periodic images. Each functional takes the same structure, which r²SCAN+rVV10 in our DFT code relaxed, mostly from a learned potential's proposal. Each element's binding energies are tied to one measured line, so the functionals' agreement on their size shows little, and it's their changes between members that test them. The runs have a frozen core, and on our test molecules r²SCAN's 2p shifts of Al, Si, P and S were on average 6 to 7% larger than all-electron PySCF's, by up to 0.6 eV, and some metals' were off by as large a share or more. A small shift whose initial- and final-state parts nearly cancel can be off by a larger one. A member with unlike atoms of an element gives the sort that its note names. Unless the quantity names an element, that atom can be of another element from one member to the next, as the one that binds comes first. Outside metals each face has its own zero, its vacuum level, so a change of binding energy between faces includes that of their potentials, and spectra wouldn't show it as it stands. Members can differ in their site and coverage, and their own records have the known errors."], "members": [{"member": "SiH4", "note": "2p3/2 of Si in SiH, bonded to H, and to 4 Mo of the surface; counted from free SiH4's Si bonded to 4 H; its sort is unchecked against measurements", "r²SCAN": -3.56, "RPBE": -3.66, "PBEsol": -3.25}, {"member": "SiH3(NMe2)", "note": "2p3/2 of Si in C2H6NSi, bonded to N, and to 3 Mo of the surface; counted from free SiH3(NMe2)'s Si bonded to 3 H and N; its sort is unchecked against measurements", "r²SCAN": -2.99, "RPBE": -3.06, "PBEsol": -2.67}], "agreement": {"margin": 0.1, "all methods": {"on_each_member's_sign": {"agree": 2, "disagree": 0}, "on_each_pair's_order": {"agree": 1, "disagree": 0}}, "RPBE against r²SCAN": {"on_each_member's_sign": {"agree": 2, "disagree": 0}, "on_each_pair's_order": {"agree": 1, "disagree": 0}, "mean_difference": -0.085, "mean_absolute_difference_as_percent_of_the_mean_size": 2.6, "mean_absolute_difference_in_changes_between_members_as_percent_of_their_mean_size": 5.3}, "PBEsol against r²SCAN": {"on_each_member's_sign": {"agree": 2, "disagree": 0}, "on_each_pair's_order": {"agree": 1, "disagree": 0}, "mean_difference": 0.315, "mean_absolute_difference_as_percent_of_the_mean_size": 9.6, "mean_absolute_difference_in_changes_between_members_as_percent_of_their_mean_size": 1.8}}}, {"quantity": "shift from the substrate's own line, of a surface atom that the species has changed, in eV", "methods_and_checks": ["Plane-wave PAW DFT in VASP 6.6.1, as the difference of total energies with and without a core hole, corrected on a surface for the hole's periodic images. Each functional takes the same structure, which r²SCAN+rVV10 in our DFT code relaxed, mostly from a learned potential's proposal. Each element's binding energies are tied to one measured line, so the functionals' agreement on their size shows little, and it's their changes between members that test them. The runs have a frozen core, and on our test molecules r²SCAN's 2p shifts of Al, Si, P and S were on average 6 to 7% larger than all-electron PySCF's, by up to 0.6 eV, and some metals' were off by as large a share or more. A small shift whose initial- and final-state parts nearly cancel can be off by a larger one. A member with unlike atoms of an element gives the sort that its note names. Unless the quantity names an element, that atom can be of another element from one member to the next, as the one that binds comes first. Outside metals each face has its own zero, its vacuum level, so a change of binding energy between faces includes that of their potentials, and spectra wouldn't show it as it stands. Members can differ in their site and coverage, and their own records have the known errors."], "members": [{"member": "SiH4", "note": "3d5/2 of surface Mo bonded to H and 10 Mo, and to Si of the species; its sort is unchecked against measurements", "r²SCAN": -0.2, "RPBE": -0.21, "PBEsol": -0.23}, {"member": "SiH3(NMe2)", "note": "3d5/2 of surface Mo bonded to H and 10 Mo, and to Si of the species; its sort is unchecked against measurements", "r²SCAN": -0.24, "RPBE": -0.25, "PBEsol": -0.26}], "agreement": {"margin": 0.1, "all methods": {"on_each_member's_sign": {"agree": 2, "disagree": 0}, "on_each_pair's_order": {"agree": 0, "disagree": 0, "too_close_to_tell": 1}}, "RPBE against r²SCAN": {"on_each_member's_sign": {"agree": 2, "disagree": 0}, "on_each_pair's_order": {"agree": 0, "disagree": 0, "too_close_to_tell": 1}, "mean_difference": -0.01, "mean_absolute_difference_as_percent_of_the_mean_size": 4.5, "mean_absolute_difference_in_changes_between_members_as_percent_of_their_mean_size": null}, "PBEsol against r²SCAN": {"on_each_member's_sign": {"agree": 2, "disagree": 0}, "on_each_pair's_order": {"agree": 0, "disagree": 0, "too_close_to_tell": 1}, "mean_difference": -0.025, "mean_absolute_difference_as_percent_of_the_mean_size": 11.4, "mean_absolute_difference_in_changes_between_members_as_percent_of_their_mean_size": null}}}]}